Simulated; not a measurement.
{"formula": "TiNb3(PO4)6", "space_group": "P1", "property": "band gap", "method": {"name": "HSE06, without phonons or spin–orbit coupling", "program": "dft", "known_error": "In our tests on seven magnetic oxides of Ti or V, HSE06's gap was 0.9 to 2.2 eV wider than the measured one."}, "notes": ["The least direct gap is taken within one spin.", "HSE06 can hold up moments and open a false gap in a compound that is really a metal, as many with one d electron or a mixed valence are.", "Coordinates of k are in the reciprocal axes of the conventional cell.", "The remaining notes are on the crystal's structure and ground state.", "r²SCAN+U can choose the wrong magnetic order, or give one to a crystal that really has none.", "A U can give moments to a compound with one d electron that really has none, as it does the metal SrVO₃, and VO₂, whose ions really pair.", "With a U, an order of the d orbitals can distort a crystal far more than it really does."], "caution": "The crystal's structure or ground state is in some doubt; see the notes after the results.", "structure": {"cell": {"a": 8.689, "b": 8.691, "c": 8.935, "alpha": 90.18, "beta": 118.84, "gamma": 119.96}, "sites": [["Ti", "1a", 0, 0, 0], ["Nb", "1a", 0.0007, 0.4995, 0.5004], ["Nb", "1a", 0.5672, 0.2827, 0.8495], ["Nb", "1a", 0.5671, 0.7831, 0.3467], ["P", "1a", 0.0655, 0.3917, 0.1705], ["P", "1a", 0.0666, 0.1738, 0.6781], ["P", "1a", 0.501, 0.1083, 0.1744], ["P", "1a", 0.5065, 0.8905, 0.68], ["P", "1a", 0.7842, 0.6737, 0.1732], ["P", "1a", 0.7879, 0.6135, 0.6785], ["O", "1a", 0.0555, 0.156, 0.8387], ["O", "1a", 0.0557, 0.2159, 0.1465], ["O", "1a", 0.0695, 0.435, 0.3397], ["O", "1a", 0.0875, 0.3554, 0.6433], ["O", "1a", 0.2657, 0.1907, 0.7055], ["O", "1a", 0.273, 0.5623, 0.1993], ["O", "1a", 0.2881, 0.729, 0.6408], ["O", "1a", 0.3135, 0.0942, 0.153], ["O", "1a", 0.4929, 0.9282, 0.1988], ["O", "1a", 0.5048, 0.8598, 0.5091], ["O", "1a", 0.5156, 0.0722, 0.7059], ["O", "1a", 0.52, 0.1382, 0.0121], ["O", "1a", 0.6324, 0.4949, 0.0089], ["O", "1a", 0.633, 0.4408, 0.7042], ["O", "1a", 0.6384, 0.7088, 0.1977], ["O", "1a", 0.6502, 0.6402, 0.506], ["O", "1a", 0.6815, 0.8971, 0.8434], ["O", "1a", 0.7101, 0.2699, 0.3454], ["O", "1a", 0.869, 0.0072, 0.5054], ["O", "1a", 0.8765, 0.3808, 0.0071], ["O", "1a", 0.902, 0.6305, 0.3422], ["O", "1a", 0.9188, 0.5617, 0.6473], ["O", "1a", 0.9377, 0.7848, 0.8403], ["O", "1a", 0.9415, 0.8386, 0.1546]], "relaxed_in": "r²SCAN+U (U = 1.4 eV on Ti)", "starting_structure": "a calculated one from the Materials Project"}, "values": {"band_gap_eV": 1.18, "gap_type": "indirect, but nearly direct", "valence_top_at": "zone-boundary point k = (0.5, 0, 0)", "conduction_bottom_at": "zone-boundary point k = (0, 0, 0.5)", "least_direct_gap_eV": 1.19, "least_direct_gap_at": "zone-boundary point k = (0, 0, 0.5)", "sizes_of_the_largest_moments_within_atomic_spheres_μB": {"Ti": 0.71}}, "ground_state": {"method": "r²SCAN+U", "program": "dft", "energy_above_hull_meV_per_atom": 0, "band_gap_eV": 0.44, "magnetic_order": "ferromagnetic", "kind_of_order_is_decided_in_this_method": false}, "notes_on_the_results": {"notes": ["Both edges belong to the majority spin.", "The remaining notes are on the crystal's structure and ground state.", "The crystal's structure is within 0.1 Å of space group R3.", "The crystal's relaxation began in space group R3 with 34 atoms in the primitive cell, and didn't keep that symmetry.", "The magnetic order is undecided, since the lowest states are too close to rank with confidence. The spins lie 8.7 Å or more apart and hardly couple, so they would be paramagnetic at all but the lowest temperatures."]}, "run_times": {"this_property": ["HSE06 single point with band energies (34 atoms, 3×3×3 k-mesh, bands at 11 k-points, spin-polarised): 3.5 min on 32 vCPUs (AMD EPYC)."]}}